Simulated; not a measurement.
{"property": "core-level binding energies and their shifts (XPS)", "surface": "bare Rh(111)", "species": "CH3 (methyl radical), adsorbed whole. Its C is bonded to 3 Rh of the surface, in a hollow with no atom of the next layer beneath it.", "structure_from": "r²SCAN+rVV10 in our DFT code relaxed it, after a search with a learned potential. It's the lowest structure found in which the adsorbate stays whole, and its reactions, which may lead lower, weren't searched for. In that functional it lies at -2.11 eV from the clean slab and the free adsorbate.", "series": ["Core levels after adsorption of CHx on bare Rh(111), changing the number of H", "Core levels after adsorption of the radicals CH3, NH2, OH and F on bare Rh(111), changing the element", "Core levels after adsorption of CH3 on the close-packed faces of bare metals, changing the metal"], "slab": "The slab was cut from the bulk crystal, with 4 atomic layers. The lowest 2 are held at the bulk's places. Here its cell has 64 Rh, C and 3 H in all, on 0.99 nm², which makes 1.01 of the added species per nm².", "definition": "A binding energy is the energy that takes one electron out of that atom's core shell, with the other electrons relaxed and the nuclei held, as in the main line of an X-ray photoelectron spectrum (XPS). It counts from the Fermi level. For a shift from a gas, the clean face's work function is added. A shift is this line less the other, so that a positive one is a higher binding energy. Its initial-state part is the change in the depth of the shell's Kohn–Sham level without a hole, and its final-state part is the rest, which is negative where the hole is better screened. Satellites, multiplets and vibrations are left out.", "method": "Plane-wave PAW DFT in VASP 6.6.1, in r²SCAN, RPBE and PBEsol, all on that one structure, with a cutoff of 450 eV, real-space projectors, Gaussian smearing of 0.15 eV, a Γ-centred 3×3 mesh, and the Coulomb kernel cut off across the vacuum. The PAW files are Rh, C and H. Each energy is the difference of two self-consistent total energies, with and without the hole (ΔSCF). The hole is spherical and has no spin, and the rest of the core is frozen. The runs have no spin. The electron goes to the Fermi level. Our own classical correction, for a charge and its mirror image with the calculated dipole, takes out the repulsion of the hole's periodic images. Charges are Bader's, from critic2, and count the hole's own. They're only a rough guide to a shift, since a hole makes its atom's basin swell, and the border between two atoms of one element moves easily. So a species' gain of Bader electrons overstates what the hole draws from the slab, most of all where its atom is bonded to the surface. A bond here is a distance within about 0.4 Å of the sum of two covalent radii.", "scale": "The calculation gives only differences, so each functional is made to match one measured line of each element, which no shift depends on: C 1s at 290.84 eV in CH4 gas (as given by Wang and Chong, 2025); Rh 3d5/2 at 307.2 eV from the Fermi level in rhodium (as given by the X-Ray Data Booklet).", "known_errors": "Our lab check was on faces of metals, clean and with atoms or small molecules. r²SCAN missed 19 measured shifts of the substrate's own top atoms by 0.07 eV on average, or 20% of their mean size (RPBE by 0.06 eV and PBEsol by 0.06 eV), and by 0.1 at most, and had the right sign in 15 of the 15 of 0.2 eV or more. It missed 34 binding energies by 0.20 eV on average, or 0.05% (RPBE by 0.26 eV and PBEsol by 0.27 eV), and by 0.7 at most. In a change of those from one species or surface to another it missed by 0.29 eV, or 23% of the changes' mean size. That met our own marks. On the molecules by which we chose the PAW files, r²SCAN's shifts differed on average from those of all-electron PySCF, whose whole core relaxes, by 0.05 eV for C (1%; 10 molecules; 0.03 eV in the final-state part alone). No all-electron calculation has tested the frozen core of Rh. In tests on Al, Cu or Ru, a line moved by 0.02 eV on average and 0.07 at most with the holes twice as far apart, at the same coverage (6 holes, in PBEsol); by 0.01 eV on average and 0.02 at most with a finer k-mesh (6 holes, in PBEsol); by 0.04 eV on average and 0.14 at most with a cutoff of 600 eV and exact projectors (6 holes, in r²SCAN). At the top of a tall species the holes' distance moved one by 0.11 eV. No thicker slab of a metal was tested. No shift of a surface species from a free molecule was checked against measurements, and such a one also has the error of the face's vacuum level. The lines are for this coverage, and include the field of the species in the other cells. In three PBEsol tests outside metals, a quarter of the coverage moved a line by 0.14 to 0.37 eV, or 14 to 27% of the species' change to the vacuum level. A line also depends on its structure: bonds 0.02 Å shorter moved one molecule's Hf 4f by 0.22 eV.", "substrate": {"about": "Its own lines are of a hole in a supercell of 64 atoms of the bulk crystal, at the slab's calculated lattice. The scales' crystals have lattices of their own, so even a pure metal's line can differ a little from the one that sets its scale.", "binding_energy_eV": {"Rh 3d5/2": {"r²SCAN": 307.22, "RPBE": 307.22, "PBEsol": 307.22}}, "clean_face's_work_function_eV": {"r²SCAN": 5.14, "RPBE": 4.97, "PBEsol": 5.29}, "work_function_with_the_species_in_r²SCAN_eV": 4.77}, "lines": [{"line": "C 1s", "atom": "C1", "which_is": "C in CH3, bonded to 3 H, and to 3 Rh of the surface", "atoms_like_it_with_itself": 1, "bond_lengths_ang": {"H": [1.12, 1.12, 1.12], "surface Rh": [2.23, 2.25, 2.25]}, "height_over_the_clean_face's_outermost_heavy_atom_ang": 1.7, "binding_energy_eV": {"r²SCAN": 284.02, "RPBE": 284.1, "PBEsol": 284.14}, "shifts": [{"from": "free CH4's C bonded to 4 H", "eV": {"r²SCAN": -1.69, "RPBE": -1.77, "PBEsol": -1.42}, "initial-state_part_in_r²SCAN_eV": 2.59, "final-state_part_in_r²SCAN_eV": -4.28}], "in_r²SCAN": {"bader_charge_without_and_with_the_hole_e": [-0.41, -1.15], "species'_gain_of_bader_electrons_with_the_hole": 0.71, "correction_for_the_hole's_images_already_included_eV": -0.01}}, {"line": "Rh 3d5/2", "atom": "Rh2", "which_is": "surface Rh bonded to 9 Rh, and to C of the species", "atoms_like_it_with_itself": 3, "bond_lengths_ang": {"Rh": "2.66 to 2.72", "species C": [2.23]}, "height_over_the_clean_face's_outermost_heavy_atom_ang": 0.0, "binding_energy_eV": {"r²SCAN": 306.96, "RPBE": 306.94, "PBEsol": 306.94}, "shifts": [{"from": "the substrate's own line", "eV": {"r²SCAN": -0.26, "RPBE": -0.28, "PBEsol": -0.27}, "initial-state_part_in_r²SCAN_eV": -0.33, "final-state_part_in_r²SCAN_eV": 0.07}], "in_r²SCAN": {"bader_charge_without_and_with_the_hole_e": [0.05, -0.07], "correction_for_the_hole's_images_already_included_eV": 0.0}}], "agreement_of_the_functionals": {"shifts_whose_sign_they_agree_on": 2, "shifts_whose_sign_they_disagree_on": 0, "their_mean_span": "0.19 eV, or 19% of the shifts' mean size"}, "clean_face's_top_atoms'_binding_energies_in_r²SCAN_eV": ["Rh bonded to 9 Rh, 0.0 Å deep: 306.79", "Rh bonded to 12 Rh, 2.2 Å deep: 307.41"], "structure": {"about": "In Å, with z along the outward normal. The atoms with lines are numbered, and the rest of the species and the slab's nearest atoms follow.", "cell_ang": [[10.714, 0.0, 0.0], [-5.357, 9.279, 0.0], [0.0, 0.0, 19.0]], "atoms": ["C1 0.00 0.00 0.00", "Rh2 -1.35 0.78 -1.60", "H 0.89 0.51 0.43", "H 0.00 -1.03 0.43", "H -0.89 0.51 0.44", "Rh 1.37 0.77 -1.61", "Rh 0.02 -1.57 -1.61", "Rh -2.65 1.53 -3.79", "Rh -4.01 0.77 -1.65", "Rh -2.67 3.09 -1.65", "Rh 0.02 1.53 -3.81", "Rh -1.32 -0.78 -3.81", "Rh 0.01 3.12 -1.66", "Rh -2.70 -1.57 -1.66", "Rh 2.72 -1.57 -1.66"]}, "run_times": ["the ground state of a slab in VASP, in PBEsol and then RPBE and then r²SCAN (68 atoms): 1,720 s on 16 vCPUs (Intel Xeon).", "a core hole of a slab in VASP, in PBEsol and then RPBE and then r²SCAN, 2 runs (68 atoms): 1,977 to 2,474 s each on 16 vCPUs (AMD EPYC)."]}